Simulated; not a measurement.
{"formula": "ScPt7P2", "space_group": "I4/mmm", "property": "orbital make-up of the electronic states", "method": {"name": "r²SCAN, with Löwdin's projections of the states", "program": "our DFT code", "known_error": "In our tests on 61 crystals, our DFT code and VASP agreed within 0.05 eV on a centre and 1 point on a share nine times in ten, but another choice of orbitals often changes a share by 10 to 60% of itself, and typically moves a centre by 0.1 eV, or by 0.3 for an early metal's d and 0.7 for a metal's p."}, "notes": ["Our DFT code projects the states on free atoms' orbitals, made orthogonal by Löwdin's method, and our own script averages over energy, so counts and shares are approximate.", "A shell's centre is the mean energy of the middle 80% of its filled states, over all its element's atoms, and its marks are the means around their 10% and 90% points. Its count includes its share of the bonds, so a formally empty shell has one too.", "Energies are from the Fermi level, and states are counted down to −12 eV, or −17 for Sc 3d and P 3p. A shell may have gaps between its marks, so its centre is a mean and needn't be a level. Weight in a distant band can pull a mark far out, and the centre too.", "Densities of states are of both spins, and are converged to about 5%, except beside narrow peaks and in dips. Those at the Fermi level are averaged over about 0.1 eV, so beside a steep edge they take in its tail.", "The rest of the states lies in shells that aren't named, such as most elements' outer s, or in no orbital, as between the atoms. Most metals' empty p shells aren't projected on, so their neighbours' counts and shares take in part of that weight.", "The d shell of Sc is wide enough to take in part of the neighbours' states, so its weight in the filled states and at the Fermi level can be too high.", "These states are calculated without spin–orbit coupling, which would split Pt 5d."], "values": {"filled_shells": {"Sc 3d": {"electrons_per_atom": 1.8, "centre_eV": -3.56, "lower_mark_eV": -6.1, "upper_mark_eV": -1.2}, "Pt 5d": {"electrons_per_atom": 8.9, "centre_eV": -4.05, "lower_mark_eV": -6.6, "upper_mark_eV": -1.8}, "P 3p": {"electrons_per_atom": 3.5, "centre_eV": -6.61, "lower_mark_eV": -8.6, "upper_mark_eV": -1.9}}, "states_at_the_fermi_level_per_eV_per_atom": 0.25, "mean_states_per_eV_per_atom_in_ranges_from_the_fermi_level": {"−1.5 to 0 eV": 0.41, "−0.3 to 0 eV": 0.26, "0 to 0.3 eV": 0.34, "0 to 1.5 eV": 0.43}, "shares_at_the_fermi_level_percent": {"Pt 5d": 51, "P 3p": 19, "Sc 3d": 6, "the rest": 25}, "states_at_the_fermi_level_per_eV_per_atom_of_its_element": {"Sc 3d": 0.15, "Pt 5d": 0.18, "P 3p": 0.23}}, "structure": {"cell": {"a": 3.941, "c": 20.025}, "sites": [["Sc", "2a", 0, 0, 0], ["Pt", "2b", 0, 0, 0.5], ["Pt", "4d", 0, 0.5, 0.25], ["Pt", "8g", 0, 0.5, 0.1029], ["P", "4e", 0, 0, 0.3274]], "relaxed_in": "r²SCAN", "starting_structure": "a calculated one from the Alexandria database"}, "ground_state": {"method": "r²SCAN", "program": "our DFT code", "energy_above_hull_meV_per_atom": 61, "magnetic_order": "none"}, "notes_on_the_results": {"notes": ["Within 1.5 eV of the Fermi level the density of states, per eV and atom and averaged over about 0.1 eV, is highest (0.65) at −0.95 eV. Within 1.5 eV of the Fermi level it is lowest (0.24) at −0.05 eV."]}, "run_times": {"this_property": ["Our DFT code, r²SCAN single point with density of states (10 atoms, 9×9×9 k-mesh, 17×17×17 k-mesh for the density of states): 77 s on 16 vCPUs (Intel Xeon)."]}}